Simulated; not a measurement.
{"material": "P4/mbm YB₄(110) on I4₁/amd YSi₂(001)", "family": "joints between two conductors", "design": {"substrate": "YSi2", "film": "YB4", "fit": 1}, "method": "One abrupt interface between two stoichiometric slabs in vacuum, at 0 K, with the film strained to the substrate. Indices are on the axes of each space group's standard setting. Each crystal was relaxed beforehand in r²SCAN+rVV10 in VASP. The learned potential PET-MAD ranked its faces and endings, and with D3 chose the arrangement, and but for magnetic metals and some other magnets set the film's thinning and inner displacements and each slab's far face, which DFT holds as they are. r²SCAN+rVV10 in our DFT code (PAW, 480 eV, dipole correction) relaxed up to 6 Å on each side of the interface, and the same atoms of each slab alone, for up to three pairs of endings. The values are those of the pair with the highest work of separation less the cost of its two cuts, which is the potential's less what the bare slabs gain in DFT.", "check_against_measurements": {"summary": "The works were compared with published values for 30 pairs. The 6 pairs of solid elements, whose values rest on estimated surface energies, were 0.27 J/m² off (root mean square), but the 24 of a metal on a carbide, nitride or boride, mostly measured as liquid drops and then raised by 28% (the median by which the solid metals' calculated surface energies exceed their liquids' measured surface tensions), were 1.3 J/m² too high on average, and their differences hardly beat predicting none (1.15 against 1.26 J/m²). The work functions of 41 faces, nearly all of elements, were 0.31 eV off, and 0.11 eV too low on average. Works between other compounds, and the distance, are unchecked. About a fifth of the library was added after this comparison: most of its magnets, ordered alloys and semimetals, every crystal of over 24 atoms, and those with Pr, Nd or a noble gas.", "properties": {"work of separation": {"bar": "missed, with an error in a change of 1.18 J/m², against a bar of 0.45 and 1.44 for predicting no change", "least_change_taken_as_resolved": "1.45 J/m²"}, "contact potential": {"bar": "missed, with an error in a change of 0.41 eV, against a bar of 0.30 and 0.82 for predicting no change", "least_change_taken_as_resolved": "0.45 eV"}}}, "warnings": ["Nothing tests how far the two crystals would react in time, or whether this interface could be grown. Other faces, endings or oxygen contents can give very different values."], "caution": "Some of these results are doubtful; see the notes after them.", "substrate": {"formula": "YSi2", "space_group": "I4_1/amd", "lattice_lengths_A": [3.953, 3.953, 14.593], "face": "(001)", "cells_in_the_ending": 1, "outer_planes_before_relaxing": "Si, Y at 1.2 Å, Si at 2.4 Å", "on_the_relaxed_bare_face": "each element's outermost atom lies at a depth of 0.0 Å for Si and 1.1 Å for Y", "bare_work_function_eV": 4.5}, "film": {"formula": "YB4", "space_group": "P4/mbm", "lattice_lengths_A": [7.096, 7.096, 4.013], "face": "(110)", "cells_in_the_ending": 1, "outer_planes_before_relaxing": "Y₂B₂, B at 0.9 Å, B₂ at 1.4 Å, YB₂ at 1.8 Å", "on_the_relaxed_bare_face": "each element's outermost atom lies at a depth of 0.0 Å for Y and 0.0 Å for B", "note": "The lattice lengths are the unstrained crystal's, and the bare levels the strained film's.", "bare_work_function_eV": 2.97}, "fit": "2 cells of YB₄(110) on 5 of YSi₂(001), with [001] along [010], in 78.1 Å² and 180 atoms; the film is strained by −1.5% and −1.5% in the plane and +0.7% along its normal", "values": {"work_of_separation_J_per_m2": 2.56, "shortest_distance_across_A": 2.09, "contact_potential_eV": -1.52}, "standard_errors": {}, "definitions": {"work_of_separation_J_per_m2": "The energy to part the interface into two relaxed slabs, with the film still strained.", "shortest_distance_across_A": "The shortest distance between an atom of the substrate and one of the film.", "contact_potential_eV": "The film's work function less the substrate's, on the bare faces that join."}, "search": ["the learned potential PET-MAD, with D3's dispersion, relaxed 32 placings of 2 pairs of endings, and has a work of separation of 2.67 J/m² for this one", "YSi₂ ends, before relaxing and in one cell of its face, in Si, Y at 1.2 Å, Si at 2.4 Å", "YB₄ ends, before relaxing and in one cell of its face, in Y₂B₂, B at 0.9 Å, B₂ at 1.4 Å, YB₂ at 1.8 Å"], "other_endings": ["in the same DFT with YB₄ ending in B, B₂ at 0.6 Å, YB₂ at 0.9 Å, B₄ at 1.6 Å, which ranks 0.12 J/m² behind: contact potential +0.31 eV and work of separation 2.42 J/m², with a bare work function of 4.81 eV for YB₄ and B–Si nearest across (its joined cell's furthest atom, of Si, moved 0.82 Å)"], "bonding": "shortest distance across 2.09 Å (B–Si, the film's atom first); contacts within 1.17 times their covalent radii and 0.7 Å of both atoms' shortest: B–Si 6.4 per nm² at 2.09–2.17 Å, Y–Si 2.6 per nm² at 2.85 Å, B–Y 1.3 per nm² at 2.87 Å, Y–Y 3.8 per nm² at 3.39–3.67 Å", "structure": {"cell_A": [[3.953, 0.0, 0.0], [0.0, 19.764, 0.0], [0.0, 0.0, 43.2]], "symbols": "Si Y Si Si Y Si Si Y Si Si Y Si Si Y Si Si Y Si Si Y Si Si Y Si Si Y Si Si Y Si Si Y Si Si Y Si Si Y Si Si Y Si Si Y Si Si Y Si Si Y Si Si Y Si Si Y Si Si Y Si B B B B B Y B B B B Y B B B B B Y Y B B B B B B B Y B B B B Y B B B B B Y Y B B B B B B B Y B B B B Y B B B B B Y Y B B B B B B B Y B B B B Y B B B B B Y Y B B B B B B B Y B B B B Y B B B B B Y Y B B B B B B B Y B B B B Y B B B B B Y Y B B", "substrate_atoms": 60, "positions_from_the_learned_potential_A": [[1.98, 19.76, 7.28], [0.0, 1.97, 8.38], [1.98, 19.76, 9.57], [1.98, 1.97, 10.82], [3.95, 19.76, 12.01], [1.98, 1.98, 13.13], [0.0, 1.98, 14.38], [1.98, 0.01, 15.56], [0.01, 1.99, 16.74], [0.01, 19.7, 18.03], [1.99, 1.97, 18.91], [0.03, 2.63, 20.94], [1.98, 3.95, 7.28], [0.0, 5.93, 8.38], [1.98, 3.95, 9.57], [1.98, 5.93, 10.82], [3.95, 3.95, 12.01], [1.98, 5.93, 13.13], [0.0, 5.93, 14.38], [1.98, 3.95, 15.53], [3.95, 5.91, 16.69], [3.95, 3.99, 18.09], [1.96, 6.01, 18.86], [1.93, 7.81, 21.17], [1.98, 7.9, 7.28], [0.0, 9.88, 8.38], [1.98, 7.9, 9.57], [1.98, 9.88, 10.82], [3.95, 7.9, 12.01], [1.98, 9.88, 13.13], [0.0, 9.88, 14.38], [1.97, 7.9, 15.51], [3.95, 9.88, 16.69], [3.94, 7.91, 17.96], [1.97, 9.83, 18.9], [0.0, 12.46, 20.85], [1.98, 11.85, 7.28], [0.0, 13.83, 8.38], [1.98, 11.85, 9.57], [1.98, 13.83, 10.82], [3.95, 11.86, 12.01], [1.98, 13.83, 13.13], [0.0, 13.83, 14.38], [1.98, 11.86, 15.53], [0.01, 13.83, 16.74], [0.0, 11.81, 18.03], [1.98, 13.76, 18.91], [0.02, 15.5, 20.36], [1.98, 15.8, 7.28], [0.0, 17.78, 8.38], [1.98, 15.81, 9.57], [1.98, 17.78, 10.82], [3.95, 15.81, 12.01], [1.98, 17.79, 13.13], [0.0, 17.79, 14.38], [1.98, 15.81, 15.56], [0.01, 17.78, 16.74], [0.0, 15.87, 18.06], [1.99, 17.66, 20.12], [0.02, 0.11, 20.38], [0.02, 17.56, 35.92], [0.02, 1.03, 35.73], [0.02, 4.45, 35.74], [0.02, 19.07, 35.45], [0.02, 16.05, 35.45], [2.0, 2.74, 35.51], [1.2, 0.33, 34.72], [2.8, 0.33, 34.72], [2.8, 5.14, 34.72], [1.2, 5.14, 34.72], [2.0, 17.56, 34.05], [0.02, 1.35, 33.97], [0.02, 4.12, 33.97], [0.02, 19.39, 33.62], [0.02, 15.73, 33.62], [0.02, 2.74, 33.02], [2.0, 0.92, 32.21], [2.0, 4.55, 32.21], [0.02, 18.43, 32.19], [0.02, 16.69, 32.19], [0.02, 2.74, 31.29], [0.03, 15.76, 30.74], [0.02, 19.36, 30.74], [0.03, 4.15, 30.35], [0.03, 1.32, 30.35], [2.0, 17.56, 30.34], [1.2, 5.21, 29.66], [2.81, 5.21, 29.66], [2.8, 0.27, 29.66], [1.2, 0.27, 29.66], [2.0, 2.74, 28.97], [0.03, 16.15, 28.96], [0.03, 18.97, 28.96], [0.03, 4.53, 28.57], [0.02, 0.94, 28.57], [0.03, 17.56, 28.01], [2.0, 15.75, 27.12], [2.0, 19.35, 27.14], [0.02, 3.62, 27.13], [0.02, 1.86, 27.14], [0.02, 17.55, 26.26], [0.03, 0.93, 25.72], [0.04, 4.53, 25.67], [0.03, 18.95, 25.31], [0.02, 16.17, 25.28], [2.01, 2.74, 25.3], [1.2, 0.25, 24.65], [2.8, 0.25, 24.65], [2.83, 5.22, 24.58], [1.23, 5.2, 24.6], [2.0, 17.57, 23.87], [0.03, 1.33, 23.97], [0.05, 4.15, 23.9], [0.02, 19.37, 23.53], [0.02, 15.79, 23.47], [0.03, 2.72, 23.01], [2.0, 0.91, 22.28], [2.01, 4.61, 22.13], [0.02, 18.5, 22.03], [0.01, 16.76, 22.01], [0.02, 7.68, 35.92], [0.02, 10.91, 35.73], [0.02, 14.33, 35.74], [0.02, 9.19, 35.45], [0.02, 6.17, 35.45], [2.0, 12.62, 35.51], [1.2, 10.21, 34.72], [2.8, 10.21, 34.72], [2.8, 15.03, 34.72], [1.2, 15.03, 34.72], [2.0, 7.68, 34.05], [0.02, 11.23, 33.97], [0.02, 14.01, 33.97], [0.02, 9.51, 33.62], [0.02, 5.85, 33.62], [0.02, 12.62, 33.02], [2.0, 10.8, 32.21], [2.0, 14.44, 32.21], [0.02, 8.55, 32.19], [0.02, 6.81, 32.19], [0.02, 12.62, 31.29], [0.03, 5.88, 30.74], [0.02, 9.48, 30.74], [0.03, 14.04, 30.35], [0.03, 11.2, 30.35], [2.0, 7.68, 30.34], [1.2, 15.09, 29.66], [2.81, 15.09, 29.66], [2.8, 10.15, 29.66], [1.2, 10.15, 29.66], [2.0, 12.62, 28.97], [0.03, 6.26, 28.96], [0.03, 9.09, 28.96], [0.03, 14.42, 28.57], [0.02, 10.82, 28.57], [0.03, 7.68, 28.01], [2.01, 5.86, 27.13], [2.0, 9.49, 27.14], [0.02, 13.51, 27.12], [0.02, 11.75, 27.13], [0.03, 7.67, 26.25], [0.01, 10.83, 25.7], [0.02, 14.43, 25.66], [0.01, 9.1, 25.32], [0.04, 6.26, 25.3], [1.99, 12.63, 25.28], [1.18, 10.14, 24.62], [2.78, 10.15, 24.63], [2.79, 15.12, 24.59], [1.19, 15.12, 24.59], [2.01, 7.67, 24.08], [0.0, 11.21, 23.93], [0.01, 14.04, 23.89], [3.94, 9.47, 23.52], [0.07, 5.87, 23.48], [0.0, 12.6, 22.97], [1.98, 10.73, 22.18], [1.99, 14.41, 22.19], [3.82, 8.5, 22.14], [0.23, 6.84, 22.09]], "relaxed_positions_A": [[1.98, 19.76, 7.28], [0.0, 1.97, 8.38], [1.98, 19.76, 9.57], [1.98, 1.97, 10.82], [3.95, 19.76, 12.01], [1.98, 1.98, 13.13], [0.0, 1.98, 14.38], [1.98, 0.02, 15.61], [0.0, 1.97, 16.74], [0.01, 19.7, 18.1], [1.98, 1.96, 18.92], [0.03, 2.59, 21.0], [1.98, 3.95, 7.28], [0.0, 5.93, 8.38], [1.98, 3.95, 9.57], [1.98, 5.93, 10.82], [3.95, 3.95, 12.01], [1.98, 5.93, 13.13], [0.0, 5.93, 14.38], [1.97, 3.96, 15.53], [3.94, 5.94, 16.69], [3.94, 3.98, 18.03], [1.95, 6.02, 18.83], [1.84, 7.81, 21.2], [1.98, 7.9, 7.28], [0.0, 9.88, 8.38], [1.98, 7.9, 9.57], [1.98, 9.88, 10.82], [3.95, 7.9, 12.01], [1.98, 9.88, 13.13], [0.0, 9.88, 14.38], [1.96, 7.92, 15.54], [3.94, 9.92, 16.71], [3.93, 7.94, 17.98], [1.95, 9.87, 18.9], [0.0, 12.4, 20.86], [1.98, 11.85, 7.28], [0.0, 13.83, 8.38], [1.98, 11.85, 9.57], [1.98, 13.83, 10.82], [3.95, 11.86, 12.01], [1.98, 13.83, 13.13], [0.0, 13.83, 14.38], [1.97, 11.87, 15.55], [0.0, 13.86, 16.76], [-0.01, 11.85, 18.08], [1.98, 13.8, 18.92], [0.01, 15.44, 20.42], [1.98, 15.8, 7.28], [0.0, 17.78, 8.38], [1.98, 15.81, 9.57], [1.98, 17.78, 10.82], [3.95, 15.81, 12.01], [1.98, 17.79, 13.13], [0.0, 17.79, 14.38], [1.98, 15.82, 15.62], [0.0, 17.79, 16.76], [0.01, 15.91, 18.15], [2.0, 17.63, 20.21], [0.02, 0.11, 20.44], [0.03, 17.53, 35.98], [0.03, 1.0, 35.8], [0.02, 4.41, 35.8], [0.02, 19.04, 35.52], [0.03, 16.02, 35.52], [2.0, 2.7, 35.58], [1.2, 0.3, 34.79], [2.8, 0.3, 34.79], [2.8, 5.11, 34.79], [1.2, 5.11, 34.79], [2.0, 17.53, 34.12], [0.03, 1.32, 34.04], [0.02, 4.09, 34.04], [0.03, 19.36, 33.68], [0.02, 15.7, 33.69], [0.03, 2.7, 33.08], [2.0, 0.88, 32.27], [2.0, 4.52, 32.27], [0.03, 18.4, 32.26], [0.02, 16.66, 32.26], [0.02, 2.71, 31.36], [0.03, 15.73, 30.81], [0.03, 19.33, 30.81], [0.03, 4.12, 30.42], [0.03, 1.29, 30.42], [2.0, 17.53, 30.41], [1.2, 5.18, 29.72], [2.81, 5.18, 29.72], [2.81, 0.24, 29.72], [1.2, 0.24, 29.72], [2.0, 2.71, 29.04], [0.03, 16.11, 29.03], [0.03, 18.94, 29.03], [0.03, 4.5, 28.64], [0.03, 0.91, 28.64], [0.03, 17.53, 28.07], [2.0, 15.71, 27.18], [2.01, 19.34, 27.2], [0.03, 3.58, 27.2], [0.02, 1.84, 27.21], [0.03, 17.52, 26.33], [0.03, 0.91, 25.79], [0.04, 4.49, 25.75], [0.03, 18.92, 25.39], [0.02, 16.14, 25.35], [2.02, 2.7, 25.36], [1.2, 0.21, 24.72], [2.81, 0.22, 24.72], [2.83, 5.19, 24.65], [1.23, 5.18, 24.68], [2.0, 17.54, 23.96], [0.03, 1.3, 24.05], [0.05, 4.1, 23.98], [0.03, 19.33, 23.6], [0.02, 15.76, 23.54], [0.06, 2.68, 23.09], [2.01, 0.87, 22.35], [2.01, 4.59, 22.21], [0.03, 18.48, 22.11], [0.02, 16.72, 22.08], [0.03, 7.65, 35.98], [0.03, 10.88, 35.8], [0.02, 14.3, 35.8], [0.02, 9.16, 35.52], [0.03, 6.13, 35.52], [2.0, 12.59, 35.58], [1.2, 10.18, 34.79], [2.8, 10.18, 34.79], [2.8, 14.99, 34.79], [1.2, 14.99, 34.79], [2.0, 7.65, 34.12], [0.03, 11.2, 34.04], [0.02, 13.97, 34.04], [0.03, 9.48, 33.68], [0.02, 5.82, 33.69], [0.03, 12.59, 33.08], [2.0, 10.77, 32.27], [2.0, 14.4, 32.27], [0.03, 8.52, 32.26], [0.02, 6.78, 32.26], [0.02, 12.59, 31.36], [0.03, 5.85, 30.81], [0.03, 9.44, 30.81], [0.03, 14.0, 30.42], [0.03, 11.17, 30.42], [2.0, 7.65, 30.41], [1.2, 15.06, 29.72], [2.81, 15.06, 29.72], [2.81, 10.12, 29.72], [1.2, 10.12, 29.72], [2.0, 12.59, 29.04], [0.03, 6.23, 29.03], [0.03, 9.06, 29.03], [0.03, 14.38, 28.64], [0.03, 10.79, 28.64], [0.03, 7.65, 28.07], [2.01, 5.82, 27.19], [2.0, 9.48, 27.2], [0.03, 13.47, 27.19], [0.02, 11.73, 27.19], [0.03, 7.64, 26.33], [0.02, 10.8, 25.76], [0.02, 14.39, 25.73], [0.02, 9.06, 25.4], [0.05, 6.23, 25.38], [2.0, 12.6, 25.33], [1.19, 10.1, 24.67], [2.79, 10.11, 24.68], [2.8, 15.08, 24.65], [1.2, 15.08, 24.65], [2.02, 7.64, 24.14], [0.01, 11.18, 23.98], [0.02, 14.0, 23.96], [3.96, 9.43, 23.59], [0.07, 5.84, 23.56], [0.01, 12.58, 23.03], [1.98, 10.67, 22.24], [1.99, 14.4, 22.25], [3.85, 8.45, 22.22], [0.27, 6.78, 22.18]], "largest_force_eV_per_A": 0.04}, "notes_on_the_results": {"warnings": ["The joined cell has rearranged, moving an atom of Si in YSi₂ by 2.0 Å, and another search could end elsewhere.", "The crystals have begun to react or mix, and the values include that. These atoms have lost at least half of their shortest bonds to their own crystal, and are bonded to the other: 1 Si of YSi₂ (from Si to B)."]}, "run_times": ["structure search with the learned potential PET-MAD and D3 (180 atoms): 489 s on 16 vCPUs (AMD EPYC).", "r²SCAN+rVV10 relaxation of a slab in our DFT code, 5 runs (60 to 180 atoms): 87 to 691 s each on 16 vCPUs (AMD EPYC, Intel Xeon).", "r²SCAN+rVV10 single point of a slab in our DFT code, 5 runs (60 to 180 atoms): 33 to 308 s each on 16 vCPUs (AMD EPYC, Intel Xeon)."]}